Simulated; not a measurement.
{"title": "Re dissolved in NbAl₃", "series": ["Guests in NbAl₃, on the Al site", "Guests in NbAl₃, on the Nb site", "Re in intermetallic compounds, on a host atom's site"], "method": "Plane-wave PAW DFT in our DFT code, in a neutral periodic cell of the ideal crystal, of fixed size, at 0 K, with no zero-point energy or spin–orbit coupling. The learned potential PET-OMat-S 1.0 proposed starting structures, and gives none of the values. r²SCAN relaxed them with quicker settings: a 2×2×2 k-mesh, a smearing of 0.2 eV, coarser grids, larger cores for a host's late metals, and plane waves that fade out around 390 eV. r²SCAN's energies are single points at those structures, on a 6×6×5 mesh (interpolated from a coarser one) with that cutoff at 450 eV and a search for lower electronic and magnetic states, and are extrapolated from a smearing of 0.1 eV to none. PBEsol, RPBE and optB86b-vdW gave single points on the coarse mesh, with spin only where r²SCAN has moments and with those structures stretched to each one's own lattice, and take r²SCAN's correction for the mesh.", "definitions": "A solution energy is that of putting one guest atom in the crystal, and is positive where that costs energy. The guest comes from hexagonal close-packed Re. A removed host atom goes to a reservoir at either of two limits. Each is where the host meets that pure element (body-centred cubic Nb; face-centred cubic Al) or, if that comes first, where the other element's vacancies cost nothing. Each method has its own limits, which are named as in r²SCAN. These are outer bounds, which ignore antisites, the host's other compounds and any that the guest would form. A relaxation volume is by how much the defect would swell the crystal at a fixed shape (which the bulk modulus also assumes), from the cell's pressure. The strain energy is roughly what that swelling would take off the solution energy, and hasn't been taken off. A route's highest saddle includes the making of any vacancy, and so is its activation energy in equilibrium, along its easiest direction. Routes and sites that aren't listed aren't compared, and may be lower.", "known_errors": "These solution energies haven't been checked against measurements. In compounds, activation energies were on average 51% off the measured ones, and 9 of 10 were too high. That misses our mark for the values. In tests, a final mesh 1.6 times as dense moved 9 solution energies by 0.03 eV on average (0.9% of their size, and 0.06 eV at most). Cells of twice the size moved 15 solution energies by 0.05 eV on average (1.4% of their size, and 0.19 eV at most). VASP in our DFT code's place moved 9 solution energies by 0.01 eV on average (0.3% of their size, and 0.03 eV at most).", "doubts": ["Some of these results are doubtful; see the notes after them."], "host": {"name": "NbAl₃", "structure": "TiAl₃ type", "space_group": "I4/mmm (139)", "r²SCAN lattice constants, Å": [3.835, 3.835, 8.579], "r²SCAN bulk modulus, GPa": 136, "supercell": "108 sites, at least 11.5 Å from their images", "formation energy, eV per atom": {"r²SCAN": -0.48, "PBEsol": -0.42, "RPBE": -0.42, "optB86b-vdW": -0.42}, "r²SCAN mean Bader charges, e": {"Nb": -0.58, "Al": 0.19}, "r²SCAN chemical potentials, in eV from the pure elements'": {"Nb-rich": {"Nb": 0.0, "Al": -0.64}, "Al-rich": {"Nb": -1.93, "Al": 0.0}}}, "sites": {"on the Nb site": {"solution energy, eV": {"against pure Nb": {"r²SCAN": 1.21, "PBEsol": 1.26, "RPBE": 1.24, "optB86b-vdW": 1.23}, "Nb-rich": {"r²SCAN": 1.21, "PBEsol": 1.26, "RPBE": 1.24, "optB86b-vdW": 1.23}, "Al-rich": {"r²SCAN": -0.71, "PBEsol": -0.44, "RPBE": -0.43, "optB86b-vdW": -0.45}}, "agreement": "r²SCAN, PBEsol, RPBE and optB86b-vdW put its value against pure Nb from 1.21 to 1.26 eV, a spread of 4% of r²SCAN's value.", "in r²SCAN": {"guest's nearest atoms' distances, Å": {"Al": [2.68, 2.68, 2.68, 2.68, 2.87, 2.87, 2.88, 2.88, 2.88, 2.88, 2.88, 2.88]}, "guest's Bader charge, e": -3.68, "guest's Bader volume, Å³": 33.9, "guest's moment, μB": 0.0, "relaxation volume, Å³": -6.7, "those distances in the perfect crystal, Å": {"Al": [2.71, 2.71, 2.71, 2.71, 2.88, 2.88, 2.88, 2.88, 2.88, 2.88, 2.88, 2.88]}, "guest's distance from the site, Å": 0.0, "largest move of a host atom, Å": 0.03, "strain energy of the fixed cell, eV": 0.01, "atoms around the guest (x y z from it, Å)": "Al 1.89 1.90 0.00; Al -1.90 1.89 0.00; Al -1.90 -1.90 0.00; Al 1.89 -1.90 0.00; Al -1.91 0.00 2.15; Al 0.00 1.91 2.15; Al 1.91 0.00 2.15; Al 0.00 -1.91 2.15; Al 0.00 -1.91 -2.15; Al -1.91 0.00 -2.15; Al 0.00 1.91 -2.15; Al 1.91 0.00 -2.15"}}, "on the Al site": {"solution energy, eV": {"against pure Al": {"r²SCAN": 2.17, "PBEsol": 2.13, "RPBE": 1.98, "optB86b-vdW": 2.09}, "Nb-rich": {"r²SCAN": 1.53, "PBEsol": 1.56, "RPBE": 1.42, "optB86b-vdW": 1.53}, "Al-rich": {"r²SCAN": 2.17, "PBEsol": 2.13, "RPBE": 1.98, "optB86b-vdW": 2.09}}, "agreement": "r²SCAN, PBEsol, RPBE and optB86b-vdW put its value against pure Al from 1.98 to 2.17 eV, a spread of 9% of r²SCAN's value.", "in r²SCAN": {"guest's nearest atoms' distances, Å": {"Nb": [2.68, 2.68, 3.06, 3.06], "Al": [2.69, 2.69, 2.7, 2.7, 2.7, 2.7, 2.86, 2.86]}, "guest's Bader charge, e": -3.4, "guest's Bader volume, Å³": 29.8, "guest's moment, μB": 0.0, "relaxation volume, Å³": 2.7, "those distances in the perfect crystal, Å": {"Al": [2.71, 2.71, 2.71, 2.71, 2.88, 2.88, 2.88, 2.88], "Nb": [2.88, 2.88, 2.88, 2.88]}, "guest's distance from the site, Å": 0.22, "largest move of a host atom, Å": 0.2, "strain energy of the fixed cell, eV": 0.0, "atoms around the guest (x y z from it, Å)": "Nb 1.90 0.00 -1.88; Nb -1.90 0.00 -1.88; Al 0.00 1.95 -1.85; Al 0.00 -1.95 -1.85; Al 1.87 -1.94 0.23; Al -1.87 1.94 0.23; Al 1.87 1.94 0.23; Al -1.87 -1.94 0.23; Al -1.85 0.00 2.18; Al 1.85 0.00 2.18; Nb 0.00 1.94 2.36; Nb 0.00 -1.94 2.36", "each Wyckoff site's energy over the lowest, with the quicker settings, eV": [["2b", 0.17], ["4d", 0.0]]}}}, "compared": {"Nb-rich": {"lowest of these sites": {"r²SCAN": "Nb site", "PBEsol": "Nb site", "RPBE": "Nb site", "optB86b-vdW": "Nb site"}, "each route's highest saddle over the guest on its lowest site, eV": {"by Al vacancies": {"r²SCAN": 2.88, "PBEsol": 2.74, "RPBE": 2.44, "optB86b-vdW": 2.61}}}, "Al-rich": {"lowest of these sites": {"r²SCAN": "Nb site", "PBEsol": "Nb site", "RPBE": "Nb site", "optB86b-vdW": "Nb site"}, "each route's highest saddle over the guest on its lowest site, eV": {"by Al vacancies": {"r²SCAN": 6.09, "PBEsol": 5.57, "RPBE": 5.23, "optB86b-vdW": 5.41}}}}, "notes_on_the_results": {"doubts": ["The route by Al vacancies has doubts, which its own record lists."]}, "run_times": ["r²SCAN relaxation of the perfect supercell, in our DFT code (108 atoms): 38 s on 16 vCPUs (AMD EPYC).", "r²SCAN single points at the full cutoff, on the fine mesh with a search for lower electronic states, and on the coarse mesh, in our DFT code, 3 runs (108 atoms): 28 to 35 s each on one H100.", "single points in PBEsol, RPBE, optB86b-vdW, in our DFT code, 3 runs (108 atoms): 9 to 17 s each on one H100.", "relaxations of a reference crystal or molecule in each functional, in our DFT code, 8 runs (1 to 4 atoms): 4 to 59 s each on 8 vCPUs (AMD EPYC, AMD EPYC 9755).", "a search for single sites' forms with the learned potential PET-OMat-S 1.0, which only proposes structures, 2 runs (108 atoms): 35 to 98 s each on 4 vCPUs (AMD EPYC).", "r²SCAN relaxations of one site, in our DFT code, 2 runs (108 atoms): 185 to 480 s each on 8 vCPUs (AMD EPYC 9755)."]}